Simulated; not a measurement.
{"formula": "SrS", "space_group": "Fm-3m", "property": "optical phonons", "units": {"highest phonon at Γ with LO–TO splitting": "cm⁻¹", "LO phonon at Γ": "cm⁻¹", "highest phonon at Γ without LO–TO splitting": "cm⁻¹", "TO phonon at Γ": "cm⁻¹"}, "notes": ["The starting structure is a measured one from the Crystallography Open Database, with 2 atoms in the primitive cell.", "A method without structure_from relaxed the crystal itself. Its time sums all of its runs on this crystal, with any search of magnetic orders. A method with structure_from starts from that ground state, whose runs its time leaves out, and so does one with relaxed_again_from, which then relaxes the crystal by its own method. Runs on elements and free atoms, which many crystals share, are mostly left out too. Machines differ, so like runs' times can differ severalfold. K-points are counted before symmetry."], "calculated": {"the local density approximation": [{"method": "LDA", "program": "our DFT code", "structure_from": "LDA", "calculation": "the dielectric response", "values": {"highest phonon at Γ with LO–TO splitting": 291, "LO phonon at Γ": 291}, "vCPU_hours": 0.022, "longest_run": "Our DFT code, LDA DFPT Γ-point phonons, permittivity and Born charges with their ground state (2 atoms, 7×7×7 k-mesh, 8×8×8 k-mesh for the field's response in a reduced basis): 20 s on 4 vCPUs (Intel Xeon)"}, {"method": "LDA", "program": "our DFT code", "structure_from": "LDA", "calculation": "lattice dynamics at Γ", "values": {"highest phonon at Γ without LO–TO splitting": 193, "TO phonon at Γ": 193}, "vCPU_hours": 0.0022, "longest_run": "Our DFT code, LDA DFPT Γ-point phonons with their ground state (2 atoms, 7×7×7 k-mesh): 2 s on 4 vCPUs (Intel Xeon)"}], "GGAs": [{"method": "AM05", "program": "VASP 6.6.1", "structure_from": "AM05", "calculation": "lattice dynamics at Γ", "values": {"highest phonon at Γ without LO–TO splitting": 177, "TO phonon at Γ": 177}}, {"method": "BLYP", "program": "our DFT code", "structure_from": "BLYP", "calculation": "the dielectric response", "values": {"highest phonon at Γ with LO–TO splitting": 270, "LO phonon at Γ": 270}, "vCPU_hours": 0.01, "longest_run": "Our DFT code, BLYP DFPT Γ-point phonons, permittivity and Born charges with their ground state (2 atoms, 6×6×6 k-mesh, 6×6×6 k-mesh for the field's response in a reduced basis): 9 s on 4 vCPUs (Intel Xeon)"}, {"method": "BLYP", "program": "our DFT code", "structure_from": "BLYP", "calculation": "lattice dynamics at Γ", "values": {"highest phonon at Γ without LO–TO splitting": 161, "TO phonon at Γ": 161}, "vCPU_hours": 0.0033, "longest_run": "Our DFT code, BLYP DFPT Γ-point phonons with their ground state (2 atoms, 6×6×6 k-mesh): 3 s on 4 vCPUs (Intel Xeon)"}, {"method": "PBE", "program": "our DFT code", "structure_from": "PBE", "calculation": "the dielectric response", "values": {"highest phonon at Γ with LO–TO splitting": 277, "LO phonon at Γ": 277}, "vCPU_hours": 0.0078, "longest_run": "Our DFT code, PBE DFPT Γ-point phonons, permittivity and Born charges with their ground state (2 atoms, 7×7×7 k-mesh, 8×8×8 k-mesh for the field's response in a reduced basis): 7 s on 4 vCPUs (AMD EPYC)"}, {"method": "PBE", "program": "our DFT code", "structure_from": "PBE", "calculation": "lattice dynamics at Γ", "values": {"highest phonon at Γ without LO–TO splitting": 172, "TO phonon at Γ": 172}, "vCPU_hours": 0.0022, "longest_run": "Our DFT code, PBE DFPT Γ-point phonons with their ground state (2 atoms, 7×7×7 k-mesh): 2 s on 4 vCPUs (AMD EPYC)"}, {"method": "PBEsol", "program": "our DFT code", "structure_from": "PBEsol", "calculation": "the dielectric response", "values": {"highest phonon at Γ with LO–TO splitting": 284, "LO phonon at Γ": 284}, "vCPU_hours": 0.0067, "longest_run": "Our DFT code, PBEsol DFPT Γ-point phonons, permittivity and Born charges with their ground state (2 atoms, 7×7×7 k-mesh, 8×8×8 k-mesh for the field's response in a reduced basis): 6 s on 4 vCPUs (Intel Xeon)"}, {"method": "PBEsol", "program": "our DFT code", "structure_from": "PBEsol", "calculation": "lattice dynamics at Γ", "values": {"highest phonon at Γ without LO–TO splitting": 184, "TO phonon at Γ": 184}, "vCPU_hours": 0.0022, "longest_run": "Our DFT code, PBEsol DFPT Γ-point phonons with their ground state (2 atoms, 7×7×7 k-mesh): 2 s on 4 vCPUs (Intel Xeon)"}, {"method": "revPBE", "program": "our DFT code", "structure_from": "revPBE", "calculation": "the dielectric response", "values": {"highest phonon at Γ with LO–TO splitting": 271, "LO phonon at Γ": 271}, "vCPU_hours": 0.0067, "longest_run": "Our DFT code, revPBE DFPT Γ-point phonons, permittivity and Born charges with their ground state (2 atoms, 6×6×6 k-mesh, 6×6×6 k-mesh for the field's response in a reduced basis): 6 s on 4 vCPUs (Intel Xeon)"}, {"method": "revPBE", "program": "our DFT code", "structure_from": "revPBE", "calculation": "lattice dynamics at Γ", "values": {"highest phonon at Γ without LO–TO splitting": 162, "TO phonon at Γ": 162}, "vCPU_hours": 0.0022, "longest_run": "Our DFT code, revPBE DFPT Γ-point phonons with their ground state (2 atoms, 6×6×6 k-mesh): 2 s on 4 vCPUs (Intel Xeon)"}, {"method": "RPBE", "program": "our DFT code", "structure_from": "RPBE", "calculation": "the dielectric response", "values": {"highest phonon at Γ with LO–TO splitting": 270, "LO phonon at Γ": 270}, "vCPU_hours": 0.0089, "longest_run": "Our DFT code, RPBE DFPT Γ-point phonons, permittivity and Born charges with their ground state (2 atoms, 6×6×6 k-mesh, 6×6×6 k-mesh for the field's response in a reduced basis): 8 s on 4 vCPUs (Intel Xeon)"}, {"method": "RPBE", "program": "our DFT code", "structure_from": "RPBE", "calculation": "lattice dynamics at Γ", "values": {"highest phonon at Γ without LO–TO splitting": 160, "TO phonon at Γ": 160}, "vCPU_hours": 0.0056, "longest_run": "Our DFT code, RPBE DFPT Γ-point phonons with their ground state (2 atoms, 6×6×6 k-mesh): 5 s on 4 vCPUs (Intel Xeon)"}], "GGAs with dispersion forces": [{"method": "BEEF-vdW", "program": "VASP 6.6.1", "structure_from": "BEEF-vdW", "calculation": "lattice dynamics at Γ", "values": {"highest phonon at Γ without LO–TO splitting": 170, "TO phonon at Γ": 170}}, {"method": "optB86b-vdW", "program": "VASP 6.6.1", "structure_from": "optB86b-vdW", "calculation": "lattice dynamics at Γ", "values": {"highest phonon at Γ without LO–TO splitting": 188, "TO phonon at Γ": 188}}, {"method": "optB88-vdW", "program": "VASP 6.6.1", "structure_from": "optB88-vdW", "calculation": "lattice dynamics at Γ", "values": {"highest phonon at Γ without LO–TO splitting": 186, "TO phonon at Γ": 186}}, {"method": "PBE+D3", "program": "our DFT code", "structure_from": "PBE+D3", "calculation": "the dielectric response", "values": {"highest phonon at Γ with LO–TO splitting": 287, "LO phonon at Γ": 287}, "vCPU_hours": 0.0089, "longest_run": "Our DFT code, PBE+D3 DFPT Γ-point phonons, permittivity and Born charges with their ground state (2 atoms, 7×7×7 k-mesh, 8×8×8 k-mesh for the field's response in a reduced basis): 8 s on 4 vCPUs (Intel Xeon)"}, {"method": "PBE+D3", "program": "our DFT code", "structure_from": "PBE+D3", "calculation": "lattice dynamics at Γ", "values": {"highest phonon at Γ without LO–TO splitting": 187, "TO phonon at Γ": 187}, "vCPU_hours": 0.0022, "longest_run": "Our DFT code, PBE+D3 DFPT Γ-point phonons with their ground state (2 atoms, 7×7×7 k-mesh): 2 s on 4 vCPUs (AMD EPYC)"}, {"method": "rev-vdW-DF2", "program": "VASP 6.6.1", "structure_from": "rev-vdW-DF2", "calculation": "lattice dynamics at Γ", "values": {"highest phonon at Γ without LO–TO splitting": 186, "TO phonon at Γ": 186}}, {"method": "revPBE+D3", "program": "our DFT code", "structure_from": "revPBE+D3", "calculation": "the dielectric response", "values": {"highest phonon at Γ with LO–TO splitting": 291, "LO phonon at Γ": 291}, "vCPU_hours": 0.0078, "longest_run": "Our DFT code, revPBE+D3 DFPT Γ-point phonons, permittivity and Born charges with their ground state (2 atoms, 7×7×7 k-mesh, 8×8×8 k-mesh for the field's response in a reduced basis): 7 s on 4 vCPUs (Intel Xeon)"}, {"method": "revPBE+D3", "program": "our DFT code", "structure_from": "revPBE+D3", "calculation": "lattice dynamics at Γ", "values": {"highest phonon at Γ without LO–TO splitting": 190, "TO phonon at Γ": 190}, "vCPU_hours": 0.0022, "longest_run": "Our DFT code, revPBE+D3 DFPT Γ-point phonons with their ground state (2 atoms, 7×7×7 k-mesh): 2 s on 4 vCPUs (Intel Xeon)"}, {"method": "rVV10", "program": "VASP 6.6.1", "structure_from": "rVV10", "calculation": "lattice dynamics at Γ", "values": {"highest phonon at Γ without LO–TO splitting": 183, "TO phonon at Γ": 183}}, {"method": "vdW-DF-cx", "program": "VASP 6.6.1", "structure_from": "vdW-DF-cx", "calculation": "lattice dynamics at Γ", "values": {"highest phonon at Γ without LO–TO splitting": 189, "TO phonon at Γ": 189}}, {"method": "vdW-DF2", "program": "VASP 6.6.1", "structure_from": "vdW-DF2", "calculation": "lattice dynamics at Γ", "values": {"highest phonon at Γ without LO–TO splitting": 173, "TO phonon at Γ": 173}}, {"method": "vdW-DF3-opt2", "program": "VASP 6.6.1", "structure_from": "vdW-DF3-opt2", "calculation": "lattice dynamics at Γ", "values": {"highest phonon at Γ without LO–TO splitting": 189, "TO phonon at Γ": 189}}], "meta-GGAs": [{"method": "LAK", "program": "VASP 6.6.1", "structure_from": "LAK", "calculation": "lattice dynamics at Γ", "values": {"highest phonon at Γ without LO–TO splitting": 190, "TO phonon at Γ": 190}}, {"method": "MS2", "program": "VASP 6.6.1", "structure_from": "MS2", "calculation": "lattice dynamics at Γ", "values": {"highest phonon at Γ without LO–TO splitting": 190, "TO phonon at Γ": 190}}, {"method": "OFR2", "program": "VASP 6.6.1", "structure_from": "OFR2", "calculation": "lattice dynamics at Γ", "values": {"highest phonon at Γ without LO–TO splitting": 188, "TO phonon at Γ": 188}}, {"method": "revTPSS", "program": "VASP 6.6.1", "structure_from": "revTPSS", "calculation": "lattice dynamics at Γ", "values": {"highest phonon at Γ without LO–TO splitting": 183, "TO phonon at Γ": 183}}, {"method": "r²SCAN", "program": "our DFT code", "structure_from": "r²SCAN", "calculation": "the dielectric response", "values": {"highest phonon at Γ with LO–TO splitting": 289, "LO phonon at Γ": 289}, "vCPU_hours": 0.022, "longest_run": "Our DFT code, r²SCAN DFPT Γ-point phonons, permittivity and Born charges with their ground state (2 atoms, 6×6×6 k-mesh, 6×6×6 k-mesh for the field's response in a reduced basis): 20 s on 4 vCPUs (Intel Xeon)"}, {"method": "r²SCAN", "program": "our DFT code", "structure_from": "r²SCAN", "calculation": "lattice dynamics at Γ", "values": {"highest phonon at Γ without LO–TO splitting": 184, "TO phonon at Γ": 184}, "vCPU_hours": 0.011, "longest_run": "Our DFT code, r²SCAN DFPT Γ-point phonons with their ground state (2 atoms, 6×6×6 k-mesh): 10 s on 4 vCPUs (Intel Xeon)"}, {"method": "r²SCAN+D3", "program": "our DFT code", "structure_from": "r²SCAN+D3", "calculation": "the dielectric response", "values": {"highest phonon at Γ with LO–TO splitting": 294, "LO phonon at Γ": 294}, "vCPU_hours": 0.018, "longest_run": "Our DFT code, r²SCAN+D3 DFPT Γ-point phonons, permittivity and Born charges with their ground state (2 atoms, 6×6×6 k-mesh, 6×6×6 k-mesh for the field's response in a reduced basis): 16 s on 4 vCPUs (Intel Xeon)"}, {"method": "r²SCAN+D3", "program": "our DFT code", "structure_from": "r²SCAN+D3", "calculation": "lattice dynamics at Γ", "values": {"highest phonon at Γ without LO–TO splitting": 191, "TO phonon at Γ": 191}, "vCPU_hours": 0.0044, "longest_run": "Our DFT code, r²SCAN+D3 DFPT Γ-point phonons with their ground state (2 atoms, 6×6×6 k-mesh): 4 s on 4 vCPUs (Intel Xeon)"}, {"method": "r²SCAN+D4", "program": "our DFT code", "structure_from": "r²SCAN+D4", "calculation": "the dielectric response", "values": {"highest phonon at Γ with LO–TO splitting": 291, "LO phonon at Γ": 291}, "vCPU_hours": 0.018, "longest_run": "Our DFT code, r²SCAN DFPT permittivity and Born charges with their ground state (2 atoms, 6×6×6 k-mesh, 6×6×6 k-mesh for the field's response in a reduced basis): 12 s on 4 vCPUs (Intel Xeon)"}, {"method": "r²SCAN+D4", "program": "our DFT code", "structure_from": "r²SCAN+D4", "calculation": "lattice dynamics at Γ", "values": {"highest phonon at Γ without LO–TO splitting": 188, "TO phonon at Γ": 188}, "vCPU_hours": 0.0044, "longest_run": "Our DFT code, r²SCAN+D4 finite-difference Γ-point phonons with their ground state (2 atoms, 6×6×6 k-mesh): 4 s on 4 vCPUs (Intel Xeon)"}, {"method": "r²SCAN+rVV10", "program": "our DFT code", "structure_from": "r²SCAN+rVV10", "calculation": "the dielectric response", "values": {"highest phonon at Γ with LO–TO splitting": 293, "LO phonon at Γ": 293}, "vCPU_hours": 0.041, "longest_run": "Our DFT code, r²SCAN+rVV10 finite-difference Γ-point phonons with their ground state (2 atoms, 6×6×6 k-mesh): 28 s on 4 vCPUs (Intel Xeon)"}, {"method": "r²SCAN+rVV10", "program": "VASP 6.6.1", "structure_from": "r²SCAN+rVV10", "calculation": "the dielectric response", "notes": ["VASP calculated the response to a field from finite fields, and the vibrations at Γ from displacements in r²SCAN+rVV10, for the crystal as our DFT code relaxed it."], "values": {"highest phonon at Γ with LO–TO splitting": 293, "LO phonon at Γ": 293}}, {"method": "r²SCAN+rVV10", "program": "our DFT code", "structure_from": "r²SCAN+rVV10", "calculation": "lattice dynamics at Γ", "values": {"highest phonon at Γ without LO–TO splitting": 191, "TO phonon at Γ": 191}, "vCPU_hours": 0.031, "longest_run": "Our DFT code, r²SCAN+rVV10 finite-difference Γ-point phonons with their ground state (2 atoms, 6×6×6 k-mesh): 28 s on 4 vCPUs (Intel Xeon)"}, {"method": "r²SCAN-L", "program": "VASP 6.6.1", "structure_from": "r²SCAN-L", "calculation": "lattice dynamics at Γ", "values": {"highest phonon at Γ without LO–TO splitting": 188, "TO phonon at Γ": 188}}, {"method": "SCAN", "program": "VASP 6.6.1", "structure_from": "SCAN", "calculation": "lattice dynamics at Γ", "values": {"highest phonon at Γ without LO–TO splitting": 194, "TO phonon at Γ": 194}}], "hybrid functionals": [{"method": "B3LYP", "program": "our DFT code", "structure_from": "B3LYP", "calculation": "the dielectric response", "values": {"highest phonon at Γ with LO–TO splitting": 282, "LO phonon at Γ": 282}, "vCPU_hours": 0.29, "longest_run": "Our DFT code, B3LYP DFPT permittivity and Born charges with their ground state (2 atoms, 6×6×6 k-mesh): 27 s on 16 vCPUs (Intel Xeon)"}, {"method": "B3LYP", "program": "our DFT code", "structure_from": "B3LYP", "calculation": "lattice dynamics at Γ", "values": {"highest phonon at Γ without LO–TO splitting": 170, "TO phonon at Γ": 170}, "vCPU_hours": 0.071, "longest_run": "Our DFT code, B3LYP DFPT Γ-point phonons with their ground state (2 atoms, 6×6×6 k-mesh): 16 s on 16 vCPUs (Intel Xeon)"}, {"method": "HSE06", "program": "our DFT code", "structure_from": "HSE06", "calculation": "the dielectric response", "values": {"highest phonon at Γ with LO–TO splitting": 288, "LO phonon at Γ": 288}, "vCPU_hours": 0.17, "longest_run": "Our DFT code, HSE06 DFPT Γ-point phonons with their ground state (2 atoms, 6×6×6 k-mesh): 17 s on 16 vCPUs (Intel Xeon)"}, {"method": "HSE06", "program": "our DFT code", "structure_from": "HSE06", "calculation": "lattice dynamics at Γ", "values": {"highest phonon at Γ without LO–TO splitting": 181, "TO phonon at Γ": 181}, "vCPU_hours": 0.076, "longest_run": "Our DFT code, HSE06 DFPT Γ-point phonons with their ground state (2 atoms, 6×6×6 k-mesh): 17 s on 16 vCPUs (Intel Xeon)"}, {"method": "HSE06+D3", "program": "our DFT code", "structure_from": "HSE06+D3", "calculation": "the dielectric response", "values": {"highest phonon at Γ with LO–TO splitting": 302, "LO phonon at Γ": 302}, "vCPU_hours": 0.13, "longest_run": "Our DFT code, HSE06 DFPT permittivity and Born charges with their ground state (2 atoms, 4×4×4 k-mesh, 4×4×4 k-mesh for the field's response in a reduced basis, 3×3×3 k-mesh for the exact exchange in that response): 15 s on 16 vCPUs (Intel Xeon)"}, {"method": "HSE06+D3", "program": "our DFT code", "structure_from": "HSE06+D3", "calculation": "lattice dynamics at Γ", "values": {"highest phonon at Γ without LO–TO splitting": 199, "TO phonon at Γ": 199}, "vCPU_hours": 0.053, "longest_run": "Our DFT code, HSE06+D3 DFPT Γ-point phonons with their ground state (2 atoms, 6×6×6 k-mesh): 12 s on 16 vCPUs (Intel Xeon)"}, {"method": "HSEsol", "program": "our DFT code", "structure_from": "HSEsol", "calculation": "the dielectric response", "values": {"highest phonon at Γ with LO–TO splitting": 293, "LO phonon at Γ": 293}, "vCPU_hours": 0.14, "longest_run": "Our DFT code, HSEsol DFPT permittivity and Born charges with their ground state (2 atoms, 4×4×4 k-mesh, 4×4×4 k-mesh for the field's response in a reduced basis, 3×3×3 k-mesh for the exact exchange in that response): 15 s on 16 vCPUs (Intel Xeon)"}, {"method": "HSEsol", "program": "our DFT code", "structure_from": "HSEsol", "calculation": "lattice dynamics at Γ", "values": {"highest phonon at Γ without LO–TO splitting": 189, "TO phonon at Γ": 189}, "vCPU_hours": 0.058, "longest_run": "Our DFT code, HSEsol DFPT Γ-point phonons with their ground state (2 atoms, 6×6×6 k-mesh): 13 s on 16 vCPUs (Intel Xeon)"}, {"method": "PBE0", "program": "our DFT code", "structure_from": "PBE0", "calculation": "the dielectric response", "values": {"highest phonon at Γ with LO–TO splitting": 289, "LO phonon at Γ": 289}, "vCPU_hours": 0.14, "longest_run": "Our DFT code, PBE0 DFPT Γ-point phonons with their ground state (2 atoms, 6×6×6 k-mesh): 14 s on 16 vCPUs (Intel Xeon)"}, {"method": "PBE0", "program": "our DFT code", "structure_from": "PBE0", "calculation": "lattice dynamics at Γ", "values": {"highest phonon at Γ without LO–TO splitting": 181, "TO phonon at Γ": 181}, "vCPU_hours": 0.062, "longest_run": "Our DFT code, PBE0 DFPT Γ-point phonons with their ground state (2 atoms, 6×6×6 k-mesh): 14 s on 16 vCPUs (Intel Xeon)"}, {"method": "r²SCAN0", "program": "our DFT code", "structure_from": "r²SCAN0", "calculation": "the dielectric response", "values": {"highest phonon at Γ with LO–TO splitting": 295, "LO phonon at Γ": 295}, "vCPU_hours": 0.55, "longest_run": "Our DFT code, r²SCAN0 DFPT permittivity and Born charges with their ground state (2 atoms, 6×6×6 k-mesh): 96 s on 16 vCPUs (Intel Xeon)"}, {"method": "r²SCAN0", "program": "our DFT code", "structure_from": "r²SCAN0", "calculation": "lattice dynamics at Γ", "values": {"highest phonon at Γ without LO–TO splitting": 188, "TO phonon at Γ": 188}, "vCPU_hours": 0.067, "longest_run": "Our DFT code, r²SCAN0 DFPT Γ-point phonons with their ground state (2 atoms, 6×6×6 k-mesh): 15 s on 16 vCPUs (Intel Xeon)"}, {"method": "r²SCANh", "program": "our DFT code", "structure_from": "r²SCANh", "calculation": "the dielectric response", "values": {"highest phonon at Γ with LO–TO splitting": 292, "LO phonon at Γ": 292}, "vCPU_hours": 0.29, "longest_run": "Our DFT code, r²SCANh DFPT Γ-point phonons with their ground state (2 atoms, 6×6×6 k-mesh): 49 s on 16 vCPUs (Intel Xeon)"}, {"method": "r²SCANh", "program": "our DFT code", "structure_from": "r²SCANh", "calculation": "lattice dynamics at Γ", "values": {"highest phonon at Γ without LO–TO splitting": 186, "TO phonon at Γ": 186}, "vCPU_hours": 0.22, "longest_run": "Our DFT code, r²SCANh DFPT Γ-point phonons with their ground state (2 atoms, 6×6×6 k-mesh): 49 s on 16 vCPUs (Intel Xeon)"}]}}